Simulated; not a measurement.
{"formula": "BiPdTeO6", "space_group": "P-31c", "property": "infrared spectrum", "method": {"name": "r²SCAN, from the harmonic vibrations at Γ and the Born charges, with those charges from Berry phases, and with the electronic permittivity in HSE06", "program": "dft", "known_error": "In our tests of r²SCAN on 200 measured infrared and Raman lines of 41 crystals, half of the frequencies were within 1.6% and nine in ten within 7%, soft ones worst, but no intensity was compared with a measurement; none of those tests was on a magnet."}, "notes": ["In our tests HSE06's electronic permittivity was 5% below the measured one in MnO, and 7 to 25% below PBEsol+U's in four oxides.", "By symmetry, the optical modes are 3A1g + 8Eg, seen in Raman spectra alone; 5A2u + 9Eu, seen in infrared spectra alone; and 4A1u + 5A2g, seen in neither.", "Only a few kinds of bond are examined in naming a mode's motion, so it may also stretch others.", "The magnetic order has less symmetry than the atoms, and the modes are averaged over its domains, so any splitting that it causes is left out.", "The lines are at their harmonic, transverse frequencies. Stability away from Γ wasn't calculated. Intensities are areas, averaged over directions and for a mole of the formula as it's written. A relative one has the largest as 100, and is null where symmetry forbids the line. Brackets give the direction of the field that is absorbed. Only the main shares of the kinetic energy are given.", "The values leave out spin–orbit coupling.", "The remaining notes are on the crystal's structure and ground state.", "r²SCAN can choose the wrong magnetic order, or give one to a crystal that really has none."], "caution": "The crystal's structure or ground state is in some doubt; see the notes after the results.", "structure": {"cell": {"a": 5.308, "c": 9.894}, "sites": [["Bi", "2b", 0, 0, 0], ["Pd", "2c", "1/3", "2/3", 0.25], ["Te", "2d", "2/3", "1/3", 0.25], ["O", "12i", 0.0218, 0.3739, 0.6398]], "relaxed_in": "r²SCAN", "starting_structure": "a calculated one from the Alexandria database"}, "values": {"infrared_active_lines": 14, "strongest_line_cm-1": 446, "its_intensity_km_per_mol": 3097, "total_intensity_km_per_mol": 8085, "highest_polar_longitudinal_frequency_cm-1": 658, "lines": [{"frequency_cm-1": 76, "symmetry": "Eu (⊥ c)", "relative_intensity": 0, "raman_active": false, "kinetic_energy": "Bi 98%"}, {"frequency_cm-1": 92, "symmetry": "Eg", "relative_intensity": null, "raman_active": true, "kinetic_energy": "Te 38%, Pd 36%, O 26%"}, {"frequency_cm-1": 99, "symmetry": "A2u (∥ c)", "relative_intensity": 12, "raman_active": false, "kinetic_energy": "Bi 57%, O 21%, Pd 18%"}, {"frequency_cm-1": 102, "symmetry": "Eu (⊥ c)", "relative_intensity": 13, "raman_active": false, "kinetic_energy": "Bi 61%, Pd 16%"}, {"frequency_cm-1": 118, "symmetry": "A2g", "relative_intensity": null, "raman_active": false, "kinetic_energy": "Pd 40%, O 30%, Te 30%"}, {"frequency_cm-1": 139, "symmetry": "A1u", "relative_intensity": null, "raman_active": false, "kinetic_energy": "Bi 99%"}, {"frequency_cm-1": 161, "symmetry": "A2u (∥ c)", "relative_intensity": 3, "raman_active": false, "kinetic_energy": "O 52%, Pd 33%"}, {"frequency_cm-1": 171, "symmetry": "A2g", "relative_intensity": null, "raman_active": false, "kinetic_energy": "Pd 47%, Te 41%"}, {"frequency_cm-1": 182, "symmetry": "Eu (⊥ c)", "relative_intensity": 0, "raman_active": false, "kinetic_energy": "O 93%"}, {"frequency_cm-1": 204, "symmetry": "A2u (∥ c)", "relative_intensity": 4, "raman_active": false, "kinetic_energy": "O 47%, Te 38%"}, {"frequency_cm-1": 214, "symmetry": "Eg", "relative_intensity": null, "raman_active": true, "kinetic_energy": "O 88%"}, {"frequency_cm-1": 244, "symmetry": "Eu (⊥ c)", "relative_intensity": 11, "raman_active": false, "kinetic_energy": "O 94%"}, {"frequency_cm-1": 268, "symmetry": "A2g", "relative_intensity": null, "raman_active": false, "kinetic_energy": "O 82%, Te 17%"}, {"frequency_cm-1": 275, "symmetry": "Eg", "relative_intensity": null, "raman_active": true, "kinetic_energy": "O 91%"}, {"frequency_cm-1": 295, "symmetry": "Eu (⊥ c)", "relative_intensity": 3, "raman_active": false, "kinetic_energy": "Te 48%, Pd 39%"}, {"frequency_cm-1": 297, "symmetry": "Eg", "relative_intensity": null, "raman_active": true, "kinetic_energy": "Te 44%, Pd 41%, O 15%"}, {"frequency_cm-1": 301, "symmetry": "A1u", "relative_intensity": null, "raman_active": false, "kinetic_energy": "O 100%"}, {"frequency_cm-1": 336, "symmetry": "A1g", "relative_intensity": null, "raman_active": true, "kinetic_energy": "O 100%"}, {"frequency_cm-1": 382, "symmetry": "Eu (⊥ c)", "relative_intensity": 16, "raman_active": false, "kinetic_energy": "O 94%"}, {"frequency_cm-1": 408, "symmetry": "Eg", "relative_intensity": null, "raman_active": true, "kinetic_energy": "O 98%"}, {"frequency_cm-1": 446, "symmetry": "Eu (⊥ c)", "relative_intensity": 100, "raman_active": false, "kinetic_energy": "O 86%"}, {"frequency_cm-1": 463, "symmetry": "Eg", "relative_intensity": null, "raman_active": true, "kinetic_energy": "O 89%"}, {"frequency_cm-1": 473, "symmetry": "A2u (∥ c)", "relative_intensity": 40, "raman_active": false, "kinetic_energy": "O 73%, Pd 18%"}, {"frequency_cm-1": 510, "symmetry": "Eu (⊥ c)", "relative_intensity": 12, "raman_active": false, "kinetic_energy": "O 99%", "motion": "stretches Te–O"}, {"frequency_cm-1": 510, "symmetry": "A2g", "relative_intensity": null, "raman_active": false, "kinetic_energy": "O 91%"}, {"frequency_cm-1": 514, "symmetry": "A1u", "relative_intensity": null, "raman_active": false, "kinetic_energy": "O 100%"}, {"frequency_cm-1": 518, "symmetry": "A1g", "relative_intensity": null, "raman_active": true, "kinetic_energy": "O 100%"}, {"frequency_cm-1": 553, "symmetry": "A2u (∥ c)", "relative_intensity": 20, "raman_active": false, "kinetic_energy": "O 90%", "motion": "stretches Te–O"}, {"frequency_cm-1": 574, "symmetry": "Eg", "relative_intensity": null, "raman_active": true, "kinetic_energy": "O 99%", "motion": "stretches Te–O"}, {"frequency_cm-1": 593, "symmetry": "Eu (⊥ c)", "relative_intensity": 27, "raman_active": false, "kinetic_energy": "O 93%", "motion": "stretches Te–O"}, {"frequency_cm-1": 637, "symmetry": "Eg", "relative_intensity": null, "raman_active": true, "kinetic_energy": "O 94%", "motion": "stretches Te–O"}, {"frequency_cm-1": 646, "symmetry": "A1u", "relative_intensity": null, "raman_active": false, "kinetic_energy": "O 100%", "motion": "stretches Te–O"}, {"frequency_cm-1": 654, "symmetry": "A2g", "relative_intensity": null, "raman_active": false, "kinetic_energy": "O 85%", "motion": "stretches Te–O"}, {"frequency_cm-1": 659, "symmetry": "A1g", "relative_intensity": null, "raman_active": true, "kinetic_energy": "O 100%", "motion": "stretches Te–O"}]}, "ground_state": {"method": "r²SCAN", "program": "dft", "energy_above_hull_meV_per_atom": 7, "magnetic_order": "antiferromagnetic"}, "notes_on_the_results": {"notes": ["The Born charges, as means over directions and each element's atoms, are 5.44 for Bi, 2.62 for Pd, 5.48 for Te and −2.26 for O. A line's dipole needn't follow from the mean Born charges, since their principal values run from 1.82 to 3.02 for Pd, from 4.00 to 6.22 for Te and from −3.42 to −0.92 for O.", "The remaining notes are on the crystal's structure and ground state.", "A distortion to a lower symmetry strains the crystal by up to 1.9% and shifts atoms by up to 0.06 Å, which is averaged out in the structure that is given.", "Without a U, the gap in r²SCAN of a compound with moments on an open d shell can be several times too narrow."]}, "run_times": {"this_property": ["r²SCAN finite-difference Γ-point phonons with their ground state (18 atoms, 160 k-points, spin-polarised): 16 min on 16 vCPUs (AMD EPYC).", "r²SCAN single point with Berry-phase polarisation, 28 runs (18 atoms, 196 k-points, spin-polarised): 25 to 46 s each on 16 vCPUs (AMD EPYC), summing to 19 min.", "HSE06 single point (18 atoms, 40 k-points, spin-polarised): 70 s on 16 vCPUs (AMD EPYC).", "HSE06 DFPT permittivity and Born charges with their ground state (18 atoms, 40 k-points, further k-points of its own for the field's response, spin-polarised): 7.8 min on 32 vCPUs (AMD EPYC).", "Together these used 14 vCPU-hours."]}}